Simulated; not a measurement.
{"formula": "Ag2CrO2", "space_group": "P-3m1", "property": "magnetic ground state among collinear orders", "method": {"name": "r²SCAN", "program": "dft", "known_error": "On oxides and halides that come out as metals without a U in our tests, it told rightly whether a magnet has a net moment or is an antiferromagnet in 25 of 44, and gave moments to 32 of 38 that have no magnetic order. Its competing phases and elements may have used any of our builds. Put on one zero, their energies agreed within 0.13 meV per atom in nine of ten, but about one magnetic run in fifty ended in another state."}, "notes": ["The moments are spins alone, and a site's is that within a sphere whose radius is about 0.4 of its atom's shortest bond.", "The polarisation is averaged over about 0.1 eV.", "Moments that are too large can reverse the polarisation's sign, as they do in iron.", "In our tests r²SCAN made most magnetic metals' net moments too large, a few by over half. A weak moment can be several times too large, and even a large one may not be real.", "Without a U, r²SCAN can turn an insulating oxide or halide with moments into a metal."], "caution": "Some of these results are doubtful; see the notes after them.", "structure": {"cell": {"a": 2.942, "c": 8.687}, "sites": [["Ag", "2d", "1/3", "2/3", 0.3699], ["Cr", "1a", 0, 0, 0], ["O", "2d", "1/3", "2/3", 0.1143]], "relaxed_in": "r²SCAN", "starting_structure": "a calculated one from the Materials Cloud three-dimensional crystals database, as copied in the data set Massive Atomic Diversity"}, "values": {"magnetic_order": "ferromagnetic", "kind_of_order_is_decided_in_this_method": true, "net_moment_μB_per_formula_unit": 2.75, "magnetisation_T": 0.49, "site_moments_μB": {"Cr": 2.3}, "spin_polarisation_at_fermi_level_percent": 84, "list_of_orders": [{"order": "parallel spins", "energy_meV_per_magnetic_atom": 0}, {"order": "spins opposed in none of the Cr–Cr pairs at 2.94 Å and half at 8.68 Å", "energy_meV_per_magnetic_atom": 5.3}, {"order": "spins opposed in 1/3 of the Cr–Cr pairs at 2.94 Å and none at 8.68 Å", "energy_meV_per_magnetic_atom": 12.3}, {"order": "spins opposed in 2/3 of the Cr–Cr pairs at 2.94 Å and none at 8.68 Å", "energy_meV_per_magnetic_atom": 16.1}]}, "ground_state": {"method": "r²SCAN", "program": "dft", "energy_above_hull_meV_per_atom": 8}, "notes_on_the_results": {"notes": ["By their coarse meshes of k-points, the list's energies can be several meV off.", "This is the lowest state found from eight collinear starts. The list's distances and energies, per Cr, are from rougher runs with fewer k-points, on the structure relaxed from parallel spins. The list leaves out further states, from +17.7 up."]}}